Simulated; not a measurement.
{"formula": "LaAu2Ge3", "space_group": "I4/mmm", "property": "plasma frequency and Fermi velocity", "method": {"name": "r²SCAN", "program": "The DFT code and BoltzTraP2 26.3.1", "known_error": "In our tests on 28 metals, its plasma frequencies missed the measured ones by 13% in the median and were mostly too high, most of all in the magnets Fe and FeSn, at 1.7 and 2.6 times the measured."}, "notes": ["BoltzTraP2 interpolated the bands from 3553 irreducible k-points. The sums over the Fermi surface are at 300 K, without spin–orbit coupling. The plasma frequency is Drude's, unscreened. All electrons are taken to have one mean free path λ, which isn't calculated. Correlations that make electrons heavier are left out."], "values": {"plasma_frequency_eV": 3.9, "rms_fermi_velocity_1e5_m_per_s": 6.23, "resistivity_times_mean_free_path_1e-16_ohm_m2": 22.0, "lowest_plasma_frequency_eV": 2.21, "highest_plasma_frequency_eV": 4.52, "resistivity_times_mean_free_path_along_best_axis_1e-16_ohm_m2": 16.8, "resistivity_times_mean_free_path_along_worst_axis_1e-16_ohm_m2": 57.9}, "structure": {"cell": {"a": 4.418, "c": 26.006}, "sites": [["La", "4e", 0, 0, 0.1494], ["Au", "4d", 0, 0.5, 0.25], ["Au", "4e", 0, 0, 0.4012], ["Ge", "4e", 0, 0, 0.3047], ["Ge", "8g", 0, 0.5, 0.0475]], "relaxed_in": "r²SCAN", "starting_structure": "a calculated one from the Alexandria database"}, "ground_state": {"method": "r²SCAN", "program": "dft", "energy_above_hull_meV_per_atom": 81, "magnetic_order": "none"}, "notes_on_the_results": {"notes": ["The plasma frequency is 4.52 eV in the ab plane and 2.21 along c, with a root mean square of 3.90. On their own k-mesh, these sums have 0.32 states per eV and atom at the Fermi level.", "The resistivity times λ is 16.8 × 10⁻¹⁶ Ω m² in the ab plane and 57.9 along c, with a harmonic mean of 22.0."]}, "run_times": {"this_property": ["r²SCAN single point with band energies (12 atoms, 243 k-points, bands at 40 k-points): 18 s on 4 vCPUs (AMD EPYC).", "r²SCAN single point with band energies, 13 runs (12 atoms, 243 k-points): from 10 s (bands at 218 k-points) to 1.7 min (bands at 1,185 k-points) on 16 vCPUs, summing to 9.4 min.", "BoltzTraP2, band interpolation and Boltzmann transport, 5 runs (12 atoms, 5 bands): from 3 s (40 irreducible k-points) to 14 s (1,380 irreducible k-points) on 4 vCPUs (Intel Xeon), summing to 31 s.", "BoltzTraP2, band interpolation and Boltzmann transport (12 atoms, 5 bands, 3,553 irreducible k-points): 57 s on 32 vCPUs (AMD EPYC).", "Together these used 3.1 vCPU-hours."]}}